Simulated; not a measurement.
{"what": "Decomposition of CH2NH in the gas", "formula": "CH3N", "about": "The first step by which one uncharged molecule falls into two, in the gas, which competes with atomic layer deposition. Routes of several steps, chains of radicals, reactions between molecules and those on surfaces weren't searched, and any of them can be far faster. The molecule is a precursor, a co-reactant or a possible by-product of a cycle that deposits a conductor, and may never have been made. Formulas show which atoms are joined, and no multiple bonds.", "method": {"program": "The DFT code, in Gaussian basis sets, with all electrons and scalar relativity (X2C), but for the values that are marked as in plane waves.", "search": "The learned potential OrbMol-v2 searched each species' shapes, conformers and spins. It also ranked the breaking of every bond outside a ring, and the usual eliminations, in which an atom or group moves through a ring of up to six to another that then leaves. It sought the saddles of up to six with low products. DFT followed the loss of each ligand from a metal, and what the potential found likeliest of the rest. Retro-ene steps, those that break two bonds of a ring, and most within one alkyl group weren't searched.", "structures": "The lowest few forms of each low spin, and the saddles, were relaxed in PBE0-D3(BJ), which also gave the harmonic vibrations. That used x2c-TZVPPall on C and H, and the energies' basis on other atoms.", "energies": "Single points on those structures, each with a search for lower electronic states, in x2c-TZVPPall (quadruple zeta from K on) with added diffuse functions, and with no counterpoise correction. Open shells are unrestricted, and so is a singlet where that lowers it. Each species has the spin that is lowest in ωB97M-V, which is the main method, and a saddle has the molecule's. ωB97M(2) is a double hybrid, which can fail badly for a partly filled d shell.", "CCSD(T)": "On restricted Hartree–Fock orbitals, in x2c-TZVPPall, plus MP2's change on going to x2c-QZVPPall with added diffuse functions. Hf to Hg instead have cc-pwCVTZ-PP and cc-pwCVQZ-PP, with core potentials. The valence is correlated, with any shells just under it. It isn't extrapolated to a complete basis.", "plane_waves": "Four functionals that are used on metals' surfaces are shown for comparison, and enter no rate. They are PAW single points on the same structures and spins, with 10 Å or more between periodic images, and cutoffs centred on 510 or 570 eV. RPBE has no dispersion, and optB88-vdW is close kin to rev-vdW-DF2, so their agreement shows little.", "thermal_terms": "An ideal gas of rigid rotors with unscaled harmonic vibrations, in one conformer. The entropy of modes under about 100 cm⁻¹ is damped by Grimme's formula. All the methods share these terms, and the spin–orbit shift.", "charges_and_bond_orders": "Intrinsic charges come from the DFT code's own form of intrinsic atomic orbitals, and bond orders are Wiberg–Mayer indices in similar orbitals.", "rates": "A channel with a saddle has transition-state theory's rate, with no tunnelling. One without is a rough ceiling, as no path was calculated: the equilibrium constant, times the rate at which its products would rejoin at every collision of hard spheres 5 Å across. That ceiling and kT/h cap every channel. A barrier to rejoining, a change of spin or the need to line up can make the real rate lower by powers of ten. Each is then slowed to 100 Pa of N2 by Lindemann and Hinshelwood's formula, with strong collisions and harmonic states. They're forward rates alone, and an error of 10 kJ/mol changes one 8-fold at 300 °C. The shared entropies' error can be tenfold too, and isn't in the spread."}, "check_against_measurements": "On 36 measured main-group bond enthalpies (nearly all to H, halogens or alkyls, and none of them to Ga or In), ωB97M-V is off by a mean of 10 kJ/mol (3.1%), and passes the marks that were set beforehand. A check on 9 measured activation energies (of β-hydride elimination from alkyls of B, Al and Ga, and of the decay of SiH4, Si2H6 and GeH4) missed its marks, as only 5 gave a saddle in PBE0. With ωB97M-V added for such saddles, 9 of the same cases give one, and ωB97M-V is off by a mean of 10 kJ/mol (6.3%), and most on Si2H6, whose saddle lies under its products. Its changes between like molecules are 83% off, and too few are clear for a verdict. Against 5 measured rates of silanes' and aluminium alkyls' eliminations at high pressure, the rates were off by a mean factor of 18.1 in ωB97M-V, 19.8 in PBE0-D3(BJ) and 86.0 in r²SCAN-D4. As free-energy barriers, in ωB97M-V, 8 differences between them of over 0.2 eV (0.68 on average) were 29% off, and 100% had the right sign. So ωB97M-V missed our pass mark (tenfold, with differences under 50% off and 85% right in sign). No transition metal's rate was checked, nor the slowing at low pressure.", "searched": {"starts_of_the_molecule": 24, "channels_ranked_by_the_learned_potential": 4, "saddles_sought": 1, "saddles_that_it_found": 1}, "channels": [{"reaction": "CH2NH → CH2N + H", "how": "a covalent bond breaks", "products_less_the_molecule": {"enthalpy_at_298_K_kJ_per_mol": {"ωB97M-V": 366.1, "PBE0-D3(BJ)": 353.9, "r²SCAN-D4": 346.7, "ωB97M(2)": 368.3, "CCSD(T)": 366.9}, "agreement": "They agree on its sign, and span 22 kJ/mol, or 6% of ωB97M-V's.", "the_same_in_plane_waves": {"rev-vdW-DF2": 365.7, "r²SCAN+rVV10": 346.9, "optB88-vdW": 360.0, "RPBE": 342.8}, "PBE0-D3(BJ)_entropy_at_298_K_and_1_bar_J_per_mol_K": 112}, "ceiling_on_the_forward_rate_at_300_°C": {"log10_per_s_in_100_Pa_of_N2": {"ωB97M-V": -20.4, "PBE0-D3(BJ)": -19.4, "r²SCAN-D4": -18.8, "ωB97M(2)": -20.6, "CCSD(T)": -20.5}, "in_ωB97M-V": {"at_high_pressure": {"log10_per_s": -16.8, "Arrhenius_energy_kJ_per_mol": 369, "log10_of_the_prefactor_per_s": 16.8}, "log10_of_the_share_of_10_Pa_of_this_reactant_that_this_step_alone_would_split_at_equilibrium": -11.7}}}, {"reaction": "CH2NH → CHNH + H", "how": "a covalent bond breaks", "products_less_the_molecule": {"enthalpy_at_298_K_kJ_per_mol": {"ωB97M-V": 399.8, "PBE0-D3(BJ)": 386.7, "r²SCAN-D4": 381.4, "ωB97M(2)": 400.2, "CCSD(T)": 401.3}, "agreement": "They agree on its sign, and span 20 kJ/mol, or 5% of ωB97M-V's.", "the_same_in_plane_waves": {"rev-vdW-DF2": 390.7, "r²SCAN+rVV10": 381.5, "optB88-vdW": 387.8, "RPBE": 372.0}, "PBE0-D3(BJ)_entropy_at_298_K_and_1_bar_J_per_mol_K": 116}, "ceiling_on_the_forward_rate_at_300_°C": {"log10_per_s_in_100_Pa_of_N2": {"ωB97M-V": -23.3, "PBE0-D3(BJ)": -22.1, "r²SCAN-D4": -21.7, "ωB97M(2)": -23.3, "CCSD(T)": -23.4}, "in_ωB97M-V": {"at_high_pressure": {"log10_per_s": -19.6, "Arrhenius_energy_kJ_per_mol": 402, "log10_of_the_prefactor_per_s": 17.0}, "log10_of_the_share_of_10_Pa_of_this_reactant_that_this_step_alone_would_split_at_equilibrium": -13.1}}}, {"reaction": "CH2NH → HCN + H2", "how": "H moves from N to H through a ring of 4 atoms, and the bond between that H and C breaks", "products_less_the_molecule": {"enthalpy_at_298_K_kJ_per_mol": {"ωB97M-V": 51.8, "PBE0-D3(BJ)": 72.6, "r²SCAN-D4": 58.5, "ωB97M(2)": 42.7, "CCSD(T)": 41.9}, "agreement": "They agree on its sign, and span 31 kJ/mol, or 59% of ωB97M-V's.", "the_same_in_plane_waves": {"rev-vdW-DF2": 49.6, "r²SCAN+rVV10": 59.1, "optB88-vdW": 44.4, "RPBE": 43.8}, "PBE0-D3(BJ)_entropy_at_298_K_and_1_bar_J_per_mol_K": 105}, "saddle": {"notes": "It's the lowest of 16 tries with the learned potential, refined in PBE0-D3(BJ). It was followed downhill to both sides in PBE0-D3(BJ).", "over_the_molecule": {"enthalpy_at_298_K_kJ_per_mol": {"ωB97M-V": 403.9, "PBE0-D3(BJ)": 393.8, "r²SCAN-D4": 383.1, "ωB97M(2)": 407.1, "CCSD(T)": 405.1}, "agreement": "They agree on its sign, and span 24 kJ/mol, or 6% of ωB97M-V's.", "the_same_in_plane_waves": {"rev-vdW-DF2": 369.0, "r²SCAN+rVV10": 382.7, "optB88-vdW": 374.9, "RPBE": 366.7}, "PBE0-D3(BJ)_entropy_at_298_K_and_1_bar_J_per_mol_K": 5}, "in_PBE0-D3(BJ)": {"imaginary_wavenumber_cm⁻¹": 2325, "breaking": [{"bond": "N–H", "length_Å": 1.417, "PBE0_order": 0.16}, {"bond": "C–H", "length_Å": 1.481, "PBE0_order": 0.34}], "forming": [{"bond": "H–H", "length_Å": 1.081, "PBE0_order": 0.2}], "atoms_Å": "C 0.000 0.000 0.000; H -0.419 -1.005 0.099; H -1.240 0.728 -0.356; N 1.021 0.658 0.069; H -0.259 1.169 -0.258"}}, "forward_rate_at_300_°C": {"log10_per_s_in_100_Pa_of_N2": {"ωB97M-V": -24.1, "PBE0-D3(BJ)": -23.3, "r²SCAN-D4": -22.4, "ωB97M(2)": -24.4, "CCSD(T)": -24.3}, "in_ωB97M-V": {"at_high_pressure": {"log10_per_s": -23.4, "Arrhenius_energy_kJ_per_mol": 410, "log10_of_the_prefactor_per_s": 14.0}, "log10_of_the_share_of_10_Pa_of_this_reactant_that_this_step_alone_would_split_at_equilibrium": 0.0}}}], "these_channels_together": {"conditions": "10 Pa of the vapour in 100 Pa of N2. In ωB97M-V at 300 °C the fastest is CH2NH → CH2N + H, which has only a ceiling. It's for single molecules, with no oligomer counted.", "fastest_of_them_at_300_°C": "the same in every method", "log10_of_the_ceiling_on_the_forward_rate_per_s": {"100 °C": {"ωB97M-V": -38.0, "PBE0-D3(BJ)": -36.4, "r²SCAN-D4": -35.5, "ωB97M(2)": -38.3, "CCSD(T)": -38.1}, "200 °C": {"ωB97M-V": -27.4, "PBE0-D3(BJ)": -26.1, "r²SCAN-D4": -25.4, "ωB97M(2)": -27.6, "CCSD(T)": -27.4}, "300 °C": {"ωB97M-V": -20.4, "PBE0-D3(BJ)": -19.4, "r²SCAN-D4": -18.8, "ωB97M(2)": -20.6, "CCSD(T)": -20.5}, "400 °C": {"ωB97M-V": -15.6, "PBE0-D3(BJ)": -14.7, "r²SCAN-D4": -14.2, "ωB97M(2)": -15.7, "CCSD(T)": -15.6}}, "spread_across_methods_in_powers_of_ten": {"100 °C": 2.8, "200 °C": 2.2, "300 °C": 1.8, "400 °C": 1.5}, "°C_at_which_the_ceiling_on_the_forward_rate_reaches_0.01_per_s": {"ωB97M-V": "over 800", "PBE0-D3(BJ)": "over 800", "r²SCAN-D4": "over 800", "ωB97M(2)": "over 800", "CCSD(T)": "over 800"}, "°C_at_which_CH2NH → CH2N + H_alone_would_split_1%_of_10_Pa_of_its_reactant_at_equilibrium": {"ωB97M-V": "over 800", "PBE0-D3(BJ)": "over 800", "r²SCAN-D4": "over 800", "ωB97M(2)": "over 800", "CCSD(T)": "over 800"}}, "species": [{"species": "CH2NH", "spin_in_ωB97M-V": "singlet", "in_PBE0-D3(BJ)": {"bond_lengths_Å": {"C–H": [1.09], "C–N": [1.26], "N–H": [1.02]}, "dipole_moment_D": 2.01, "highest_filled_level_eV": -7.82, "orbital_gap_eV": 7.21, "zero_point_energy_kJ_per_mol": 105.2, "entropy_at_298_K_J_per_mol_K": 227, "atoms_Å": "C 0.000 0.000 0.000; H 0.101 -1.061 0.230; H -1.002 0.346 -0.276; N 1.021 0.737 0.068; H 0.791 1.702 -0.169"}}, {"species": "CH2N", "spin_in_ωB97M-V": "doublet", "in_PBE0-D3(BJ)": {"bond_lengths_Å": {"C–H": [1.1], "C–N": [1.24]}, "atoms_Å": "C 0.000 0.000 0.000; H -0.014 0.587 0.927; H -0.360 -1.035 0.055; N 0.405 0.485 -1.063"}}, {"species": "H", "spin_in_ωB97M-V": "doublet"}, {"species": "CHNH", "spin_in_ωB97M-V": "doublet", "in_PBE0-D3(BJ)": {"bond_lengths_Å": {"C–H": [1.1], "C–N": [1.23], "N–H": [1.02]}, "atoms_Å": "C 0.000 0.000 0.000; H 0.629 -0.877 -0.187; N 0.194 0.843 0.869; H -0.461 1.619 0.951"}}, {"species": "HCN", "spin_in_ωB97M-V": "singlet", "in_PBE0-D3(BJ)": {"bond_lengths_Å": {"C–H": [1.07], "C–N": [1.15]}, "atoms_Å": "C 0.000 0.000 0.000; H 0.441 0.814 -0.533; N -0.473 -0.873 0.571"}}, {"species": "H2", "spin_in_ωB97M-V": "singlet", "in_PBE0-D3(BJ)": {"bond_lengths_Å": {"H–H": [0.74]}, "atoms_Å": "H 0.000 0.000 0.000; H -0.017 0.678 -0.309"}}], "relaxed_again_in_plane_waves": {"method": "From the same search, relaxed in rev-vdW-DF2 with the spin held, and with vibrations by finite differences. Its entropy is harmonic, at 1 bar, with softer modes raised to 50 cm⁻¹.", "species": [{"species": "CH2NH", "in_rev-vdW-DF2": {"spin": "singlet", "entropy_at_298_K_J_per_mol_K": 227, "wavenumbers_cm⁻¹_(imaginary_as_negative)": "1042 1052 1128 1326 1444 1655 2918 3018 3316"}}]}, "run_times": ["search over shapes, conformers and spins, with the learned potential OrbMol-v2, 5 runs (2 to 5 atoms): 12 to 18 s each on 4 vCPUs (AMD EPYC, Intel Xeon).", "rev-vdW-DF2 relaxations and vibrations in plane waves, in the DFT code (5 atoms): 222 s on 8 vCPUs (AMD EPYC).", "single points in four functionals in plane waves, in the DFT code, 8 runs (1 to 5 atoms): 44 to 102 s each on 8 vCPUs (AMD EPYC).", "PBE0-D3(BJ) relaxations and vibrations, in the DFT code, 6 runs (1 to 5 atoms): 3 to 28 s each on 4 vCPUs (AMD EPYC).", "single points in four functionals, with PBE0's charges and bond orders, in the DFT code, 7 runs (1 to 5 atoms): 4 to 23 s each on 4 vCPUs (AMD EPYC).", "survey of the ways to fall apart, with the learned potential OrbMol-v2 (5 atoms): 33 s on 4 vCPUs (Intel Xeon).", "CCSD(T) in a triple-zeta basis, and MP2 in a quadruple-zeta one, in the DFT code, 7 runs (1 to 5 atoms): 2 to 13 s each on 4 vCPUs (AMD EPYC).", "search for a saddle point, with the learned potential OrbMol-v2 (5 atoms): 37 s on 4 vCPUs (AMD EPYC).", "PBE0-D3(BJ) saddle search and vibrations, in the DFT code (5 atoms): 28 s on 4 vCPUs (AMD EPYC)."]}